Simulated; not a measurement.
{"material": "amorphous Ge₄₇Sb₉Se₂₉Te₁₅", "family": "selector and phase-change alloys", "design": {"base": "Ge", "second": "Te", "second_percent": 15, "third": "Sb", "third_percent": 9, "fourth": "Se", "fourth_percent": 29}, "nominal_atomic_percent": {"Ge": 47.0, "Sb": 9.0, "Se": 29.0, "Te": 15.0}, "method": "One cell of this glass, which learned potentials quenched from the melt and DFT then relaxed. One cell's values scatter about the glass's. The melts were cooled under a load, which was chosen to bring six trial glasses near their measured densities. So fast a quench leaves more disorder than a real glass has, and the composition may really crystallise or unmix. VASP then calculated the cells in r²SCAN+rVV10 at one k-point, without spin. A cell counts as relaxed if no force is over 0.15 eV/Å. A learned potential proposes how the ions follow a strain or a field, and directions in which it slides are pinned. That can leave one cell's modulus a fifth too high. The moduli are Voigt's averages, an upper bound. Neighbours are counted within 0.4 Å of the sum of their covalent radii but not across four-membered rings, and their means are over the atoms. The mean bond length averages each kind of bond's median. The formation energy is from the elements' crystals and molecules, whose runs had their own cutoff and k-meshes, with no correction. The electrons' responses are plain r²SCAN's. The spectrum is of independent electrons on a finer mesh, with the empty bands raised by HSE06's shift. Tauc's line is fitted where α is 100,000 to 400,000 per cm. The index is at 1550 nm, from that spectrum alone. The index leaves out the defects' absorption, below the Tauc gap or under 0.25 eV in r²SCAN. A nearly gapless cell's index can be a fifth from the others'.", "check_against_measurements": {"summary": "Against measurements on chalcogenide films and glasses, this method's mean error, and its root-mean-square error in a change, were: density 3% low and 4% (32 cases, and 1 with no value); Young's modulus 14% low and 20% (32 cases); index 7% high and 11% (18 cases); dielectric constant κ 4% high and 24% (8 cases, and 2 with no value); Tauc gap 22% low and 29% (27 cases). Over amorphous materials of all sorts, they were 1% high and 2% for 50 bond lengths, and 1% high and 13% for 53 coordination numbers. Between like materials the Tauc gap did no better than predicting no change. There were too few cases to judge dielectric constant κ. No formation energy or thermal conductivity was compared.", "properties": {"density": {"bar": "met", "least_change_taken_as_resolved": "10%"}, "Young's modulus": {"bar": "missed, with an error in a change of 20%, against a bar of 13% and 44% for predicting no change", "least_change_taken_as_resolved": "22%"}, "refractive index": {"bar": "missed, with an error in a change of 11%, against a bar of 3.5% and 22% for predicting no change", "least_change_taken_as_resolved": "13%"}, "mean bond length": {"bar": "missed, with an error in a change of 2.7% among films, against a bar of 2% and 22% for predicting no change", "least_change_taken_as_resolved": "4%"}, "mean coordination number": {"bar": "missed, with an error in a change of 13% (15% among films), against a bar of 10% and 69% for predicting no change", "least_change_taken_as_resolved": "17%"}}, "failed": {"Tauc gap, between like materials": "an error in a change of 29%, against a bar of 9% and 24% for predicting no change"}}, "atoms_in_the_cell": {"Ge": 47, "Sb": 10, "Se": 29, "Te": 15}, "density_g_per_cm3": 5.202, "youngs_modulus_gpa": 33.803, "mean_coordination": 3.05, "mean_bond_length_angstrom": 2.583, "formation_energy_ev_per_atom": -0.025, "bulk_modulus_gpa": 26.613, "shear_modulus_gpa": 13.119, "failures": [], "structure_from_the_learned_potential": {"cubic_cell_side_angstrom": 14.146, "positions_angstrom": {"Ge": [[2.522, 0.375, 3.572], [1.588, 7.319, 2.435], [12.035, 10.594, 5.535], [5.026, 7.563, 6.795], [0.403, 0.713, 10.054], [14.083, 12.961, 6.879], [0.124, 9.32, 8.637], [3.774, 8.808, 13.237], [4.23, 12.822, 13.49], [0.277, 4.407, 0.228], [6.47, 6.515, 8.587], [9.958, 4.085, 6.71], [1.101, 2.362, 6.958], [6.689, 9.818, 1.783], [9.999, 8.734, 8.357], [0.108, 8.068, 6.386], [6.12, 3.956, 8.685], [9.499, 10.688, 12.417], [13.621, 6.401, 1.478], [10.157, 13.881, 5.227], [5.144, 13.404, 7.237], [3.353, 6.997, 0.735], [8.561, 7.405, 4.273], [1.377, 5.834, 10.832], [12.85, 9.811, 1.813], [7.389, 12.221, 7.357], [7.562, 1.787, 8.467], [14.14, 13.337, 0.636], [3.674, 1.863, 10.579], [7.513, 5.894, 0.845], [11.528, 6.906, 9.27], [5.968, 7.393, 4.506], [6.841, 2.161, 1.676], [2.382, 5.776, 4.242], [8.621, 4.441, 10.35], [9.711, 7.12, 12.646], [4.671, 9.853, 7.591], [0.965, 9.68, 2.816], [1.712, 11.686, 1.594], [9.352, 8.864, 10.794], [5.16, 5.439, 1.505], [12.586, 5.546, 3.519], [8.514, 3.534, 0.357], [4.031, 13.785, 9.477], [5.32, 1.424, 6.029], [0.039, 0.779, 12.55], [10.717, 3.985, 3.17]], "Sb": [[6.907, 0.902, 11.545], [12.144, 11.353, 11.911], [4.946, 4.937, 4.084], [8.851, 12.966, 11.04], [7.189, 12.234, 3.301], [6.774, 8.186, 10.802], [11.711, 7.208, 5.414], [0.429, 3.911, 4.355], [3.6, 7.522, 10.796], [1.335, 2.561, 1.913]], "Se": [[3.732, 12.59, 2.354], [4.815, 8.929, 3.015], [4.708, 1.447, 3.768], [8.913, 2.715, 12.188], [12.506, 12.889, 4.774], [9.806, 2.708, 8.846], [12.525, 8.087, 0.188], [5.026, 3.806, 10.855], [11.176, 9.462, 3.467], [4.262, 3.243, 7.157], [9.302, 13.144, 8.46], [6.691, 10.372, 8.738], [10.814, 3.235, 0.944], [7.671, 1.754, 6.028], [12.153, 11.9, 0.823], [1.772, 12.961, 9.502], [1.682, 2.708, 9.585], [2.058, 0.212, 6.105], [5.039, 3.359, 0.389], [10.815, 5.427, 11.068], [5.874, 9.993, 13.609], [8.613, 6.689, 7.483], [4.085, 11.593, 6.081], [2.192, 5.423, 13.238], [8.448, 8.033, 1.671], [13.404, 1.007, 2.048], [0.575, 10.167, 5.172], [7.284, 6.162, 12.462], [5.237, 12.542, 11.084]], "Te": [[12.397, 11.134, 8.923], [2.762, 1.146, 12.978], [11.296, 14.056, 11.884], [6.792, 14.079, 0.077], [12.936, 1.053, 7.995], [2.489, 6.676, 6.769], [8.277, 4.75, 3.725], [9.358, 13.854, 2.663], [11.417, 2.233, 5.031], [2.737, 9.88, 9.522], [1.896, 10.66, 13.291], [13.599, 7.866, 10.752], [12.469, 5.142, 7.506], [8.492, 10.838, 5.391], [13.216, 3.292, 12.388]]}}, "structure_relaxed_by_dft": {"cubic_cell_side_angstrom": 14.129, "positions_angstrom": {"Ge": [[2.351, 0.167, 3.421], [1.741, 7.243, 2.405], [12.153, 10.382, 5.528], [5.035, 7.634, 6.752], [0.261, 0.758, 9.98], [14.002, 12.687, 6.91], [0.101, 9.899, 8.78], [3.842, 8.879, 13.265], [4.08, 13.018, 13.37], [0.432, 4.363, 0.158], [6.407, 6.433, 8.527], [10.176, 4.126, 6.731], [0.011, 2.097, 6.573], [6.909, 9.773, 1.679], [10.117, 8.932, 8.449], [0.279, 8.263, 6.693], [6.028, 3.904, 8.551], [9.283, 10.702, 12.493], [13.785, 6.253, 1.533], [10.128, 13.646, 5.204], [4.99, 13.453, 7.229], [3.44, 7.003, 0.674], [8.721, 7.329, 5.024], [1.399, 5.996, 10.803], [12.851, 9.611, 1.838], [7.27, 12.362, 7.294], [7.536, 1.659, 8.368], [14.075, 13.18, 0.535], [3.356, 2.027, 10.277], [7.585, 6.044, 0.692], [11.603, 7.011, 9.332], [6.156, 7.404, 4.584], [6.697, 2.286, 1.851], [2.622, 5.739, 4.161], [8.557, 4.41, 10.324], [9.717, 6.987, 12.654], [4.737, 9.89, 7.635], [1.02, 9.541, 2.768], [1.672, 11.603, 1.614], [9.406, 8.82, 10.884], [5.287, 5.557, 1.465], [12.969, 5.326, 3.644], [8.563, 3.602, 0.53], [3.824, 13.858, 9.415], [5.188, 1.418, 5.909], [13.975, 0.873, 12.455], [10.984, 3.933, 3.247]], "Sb": [[6.813, 1.107, 11.671], [11.944, 11.357, 12.008], [5.185, 4.971, 4.04], [8.687, 13.037, 11.073], [7.273, 12.271, 2.996], [6.822, 8.185, 10.656], [12.216, 6.955, 5.642], [0.908, 3.714, 4.234], [3.756, 7.462, 10.929], [1.465, 2.405, 1.695]], "Se": [[3.733, 12.469, 2.385], [5.096, 9.0, 3.09], [4.429, 1.537, 3.704], [8.901, 2.763, 12.298], [12.468, 12.689, 4.755], [9.742, 2.708, 8.779], [12.549, 7.827, 0.251], [4.78, 3.879, 10.667], [11.258, 9.177, 3.541], [4.155, 3.219, 7.058], [9.119, 13.396, 8.419], [6.799, 10.477, 8.692], [10.949, 3.406, 0.943], [7.547, 1.671, 5.895], [12.071, 11.713, 0.991], [1.619, 12.908, 9.583], [1.373, 2.778, 9.193], [1.584, 0.215, 6.004], [5.004, 3.43, 0.413], [10.771, 5.403, 10.988], [5.895, 10.154, 13.61], [8.598, 6.492, 7.45], [4.008, 11.571, 6.114], [2.331, 5.453, 13.17], [8.635, 8.104, 1.458], [13.407, 1.011, 1.943], [0.686, 10.103, 5.1], [7.163, 6.115, 12.358], [5.134, 12.714, 11.051]], "Te": [[11.742, 11.074, 9.065], [2.637, 1.28, 12.757], [11.058, 14.069, 12.17], [6.665, 0.089, 0.202], [12.487, 0.463, 8.204], [2.479, 6.603, 6.68], [8.609, 4.825, 3.868], [9.49, 13.894, 2.577], [11.513, 2.065, 5.062], [3.006, 9.768, 9.566], [1.881, 10.646, 13.234], [13.662, 8.027, 10.796], [12.703, 5.026, 7.781], [8.419, 11.018, 5.301], [13.304, 3.475, 12.264]]}}, "run_times": ["melt and quench on a learned NEP in LAMMPS, and an anneal on PET-MAD-S 1.6, 6 runs (99 to 101 atoms): 1,146 to 1,380 s each on 4 vCPUs (AMD EPYC).", "r²SCAN+rVV10 relaxation in VASP, 6 runs (99 to 101 atoms): 325 to 1,086 s each on 16 vCPUs (AMD EPYC, Intel Xeon).", "r²SCAN response to a field in VASP, 3 runs (99 to 101 atoms): 2,271 to 3,394 s each on 16 vCPUs (AMD EPYC, Intel Xeon).", "r²SCAN+rVV10 force constants in VASP, 3 runs (99 to 101 atoms): 465 to 536 s each on 16 vCPUs (AMD EPYC, Intel Xeon).", "r²SCAN+rVV10 elastic constants in VASP, 6 runs (99 to 101 atoms): 803 to 1,037 s each on 16 vCPUs (AMD EPYC, Intel Xeon).", "HSE06 levels in VASP, 4 runs (99 to 101 atoms): 133 to 235 s each on 16 vCPUs (AMD EPYC, Intel Xeon).", "r²SCAN optical spectrum in VASP, 4 runs (99 to 101 atoms): 362 to 657 s each on 16 vCPUs (AMD EPYC, Intel Xeon).", "r²SCAN response to a field in VASP, with no result: 59 s on 16 vCPUs (Intel Xeon)."]}